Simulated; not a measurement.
{"formula": "Tm2Ni12P7", "space_group": "P-6", "property": "vacancy", "of": {"defect": "P vacancy", "site": ["P", "1e", "2/3", "1/3", 0], "charge": 0}, "method": {"name": "r²SCAN supercell, relaxed in a fixed cell", "program": "our DFT code", "known_error": "In 25 pure metals the vacancy's energy was 0.3 eV from the measured one on average and up to 1.1 eV off; no alloy or metallic compound was checked, and of magnetic compounds only two oxides, whose O vacancies were 0.3 and 0.9 eV too high."}, "notes": ["It is in a supercell of 63 atoms that repeats every 9.7 Å.", "The 4f electrons of Tm are held in the core, so their moments are left out, and their number can't change beside a vacancy.", "In the compound the chemical potential of P is at most its element's, and wherever it is lower, the vacancy costs less by as much.", "An element's sites are numbered in the order in which the structure lists them.", "The remaining notes are on the crystal's structure and ground state.", "Tm is calculated as trivalent, with its 4f electrons held in the core, so their moment and levels are left out. Its PAW file is pslibrary's, regenerated with an added f projector that was set by agreement with VASP."], "structure": {"cell": {"a": 8.953, "c": 3.641}, "sites": [["Tm", "1a", 0, 0, 0], ["Tm", "1d", "1/3", "2/3", 0.5], ["Ni", "3j", 0.1009, 0.3955, 0], ["Ni", "3j", 0.3919, 0.2109, 0], ["Ni", "3k", 0.0483, 0.7654, 0.5], ["Ni", "3k", 0.5448, 0.1173, 0.5], ["P", "1e", "2/3", "1/3", 0], ["P", "3j", 0.0752, 0.6286, 0], ["P", "3k", 0.2609, 0.0389, 0.5]], "relaxed_in": "r²SCAN", "starting_structure": "a calculated one from the Materials Project"}, "values": {"formation_energy_with_its_atom_put_in_its_element_eV": 1.81, "the_same_with_no_atom_moved_eV": 2.27, "element_as": "black P (space group Cmce; measured enthalpies usually start from red P or else from white P, which lies higher)", "change_of_net_moment_without_4f_moments_muB": 0.0}, "ground_state": {"method": "r²SCAN", "program": "our DFT code", "energy_above_hull_meV_per_atom": 0, "magnetic_order_without_4f_moments": "none"}, "notes_on_the_results": {"notes": ["Of the sites that DFT relaxed, the cheapest is P1.", "Relaxing moves the nearest atoms: 9 Ni by between 0.11 Å inwards and 0.16 Å outwards.", "A learned potential (PET-OMat) gave DFT its first guess, and found no other low minimum by pushing the atoms around this vacancy. Further sites were relaxed only with that potential, which puts P2 and P3 higher, though it can misrank them."]}, "run_times": {"this_property": ["The learned potential PET-OMat, relaxations of a supercell with a vacancy (62 atoms, 3 defect positions): 54 s on 16 vCPUs (AMD EPYC).", "Our DFT code, r²SCAN relaxation in a fixed cell, 2 runs (3×3×3 k-mesh): 58 s (62 atoms, 6 steps) and 83 s (63 atoms, 5 steps) on 16 vCPUs (AMD EPYC).", "Our DFT code, r²SCAN single point, 5 runs: from 34 s (62 atoms, 3×3×3 k-mesh) to 2.4 min (62 atoms, 6×6×6 k-mesh) on 16 vCPUs (AMD EPYC), summing to 5.8 min.", "Our DFT code, r²SCAN single point (21 atoms, 81 k-points): 34 s on 4 vCPUs (AMD EPYC).", "Together these used 2.4 vCPU-hours.", "Its runs, timed or not, include those on the perfect crystal, but not any shared ones behind its element's energy."]}}